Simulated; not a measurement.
{"formula": "Cs2GeBr2Cl4", "space_group": "I4/mmm", "property": "effective masses", "method": {"name": "r²SCAN+rVV10 without spin–orbit coupling or phonons, as the bare bands' conductivity masses, averaged over each edge's carriers at 300 K", "program": "The DFT code and BoltzTraP2 26.3.1", "known_error": "In our tests against HSE06 with spin–orbit coupling, r²SCAN's mean masses were 8% off for the electrons of 12 semiconductors and 13% off for the holes of nine, which were mostly too light."}, "notes": ["A carrier's mass is the harmonic mean over directions.", "The distance to the next band is the least at one k-point, among the states within 0.1 eV of the edge.", "Spin–orbit coupling splits a degenerate valence top, and can make the holes' density-of-states mass lighter.", "The remaining notes are on the crystal's structure and ground state.", "The gap of a halide in r²SCAN+rVV10 is typically 25 to 35% too narrow, by our tests."], "values": {"electron_mass_mₑ": 0.54, "electron_masses_by_direction_mₑ": {"in the ab plane": 0.61, "along c": 0.45}, "electron_density_of_states_mass_mₑ": 0.53, "effective_density_of_conduction_states_at_300_K_per_cm3": 9.6e+18, "conduction_bottom_at": "Γ", "distance_to_the_next_conduction_band_eV": 4.36, "hole_mass_mₑ": 1.9, "hole_masses_by_direction_mₑ": {"in the ab plane": 2.6, "along c": 1.2}, "hole_density_of_states_mass_mₑ": 4.6, "effective_density_of_valence_states_at_300_K_per_cm3": 2.4e+20, "valence_top_at": "Γ", "distance_to_the_next_valence_band_eV": 0.0}, "structure": {"cell": {"a": 7.407, "c": 9.997}, "sites": [["Cs", "4d", 0, 0.5, 0.25], ["Ge", "2a", 0, 0, 0], ["Br", "4e", 0, 0, 0.2482], ["Cl", "8h", 0.2218, 0.2218, 0]], "relaxed_in": "r²SCAN+rVV10", "starting_structure": "a calculated one from the Alexandria database"}, "ground_state": {"method": "r²SCAN+rVV10", "program": "dft", "energy_above_hull_meV_per_atom": 4, "magnetic_order": "none"}, "notes_on_the_results": {"notes": ["Two bands meet at the valence top, to within 5 meV."]}, "run_times": {"this_property": ["r²SCAN+rVV10 single point with band energies, 2 runs (9 atoms, 45 k-points): 11 s (bands at 27 k-points) and 12 s (bands at 16 k-points) on 4 vCPUs (Intel Xeon).", "r²SCAN+rVV10 single point with band energies, 4 runs (9 atoms, 45 k-points): from 11 s (bands at 248 k-points) to 16 s (bands at 320 k-points) on 16 vCPUs, summing to 52 s.", "BoltzTraP2, band interpolation and Boltzmann transport (9 atoms, 5 bands, 408 irreducible k-points): 10 s on 4 vCPUs (Intel Xeon).", "Together these used 16 vCPU-minutes."]}}